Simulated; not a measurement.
{"formula": "Sc3Zr3NiTe2", "space_group": "P-62m", "property": "plasma frequency and Fermi velocity", "method": {"name": "r²SCAN", "program": "The DFT code and BoltzTraP2 26.3.1", "known_error": "In our tests on 28 metals, its plasma frequencies missed the measured ones by 13% in the median and were mostly too high, most of all in the magnets Fe and FeSn, at 1.7 and 2.6 times the measured."}, "notes": ["BoltzTraP2 interpolated the bands from 4752 irreducible k-points. The sums over the Fermi surface are at 300 K, without spin–orbit coupling. The plasma frequency is Drude's, unscreened. All electrons are taken to have one mean free path λ, which isn't calculated. Correlations that make electrons heavier are left out.", "These are the figures of the magnetic order that is given, and can change much with that order."], "caution": "The crystal's structure or ground state is in some doubt; see the notes after the results.", "values": {"plasma_frequency_eV": 1.81, "rms_fermi_velocity_1e5_m_per_s": 2.0, "resistivity_times_mean_free_path_1e-16_ohm_m2": 35.7, "lowest_plasma_frequency_eV": 0.9, "highest_plasma_frequency_eV": 2.87, "resistivity_times_mean_free_path_along_best_axis_1e-16_ohm_m2": 15.9, "resistivity_times_mean_free_path_along_worst_axis_1e-16_ohm_m2": 95.2}, "structure": {"cell": {"a": 7.77, "c": 3.631}, "sites": [["Sc", "3f", 0.2384, 0, 0], ["Zr", "3g", 0.5966, 0, 0.5], ["Ni", "1b", 0, 0, 0.5], ["Te", "2c", "1/3", "2/3", 0]], "relaxed_in": "r²SCAN", "starting_structure": "a calculated one from the Open Quantum Materials Database"}, "ground_state": {"method": "r²SCAN", "program": "dft", "energy_above_hull_meV_per_atom": 52, "magnetic_order": "antiferromagnetic", "kind_of_order_is_decided_in_this_method": false}, "notes_on_the_results": {"notes": ["The plasma frequency is 0.90 eV in the ab plane and 2.87 along c, with a root mean square of 1.81. On their own k-mesh, these sums have 0.66 states per eV and atom at the Fermi level.", "The resistivity times λ is 95.2 × 10⁻¹⁶ Ω m² in the ab plane and 15.9 along c, with a harmonic mean of 35.7.", "The remaining notes are on the crystal's structure and ground state.", "Another structure of this formula, one from OQMD in space group P-62m too but with its atoms arranged differently, lies 42 meV per atom below the crystal.", "The magnetic order is undecided, since the lowest states are too close to rank with confidence. Only some starts reach its moments, and DFT often gives such a metal moments that the real one lacks, so this one's may not be real."]}, "run_times": {"this_property": ["r²SCAN single point with band energies, 23 runs (18 atoms, 512 k-points, spin-polarised): from 1.8 min (bands at 40 k-points) to 5.1 min (bands at 528 k-points) on 16 vCPUs, summing to 81 min.", "BoltzTraP2, band interpolation and Boltzmann transport, 5 runs (18 atoms): from 4 s (20 bands, 40 irreducible k-points) to 25 s (22 bands, 1,805 irreducible k-points) on 4 vCPUs (Intel Xeon), summing to 43 s.", "BoltzTraP2, band interpolation and Boltzmann transport (18 atoms, 22 bands, 4,752 irreducible k-points): 97 s on 32 vCPUs (AMD EPYC).", "Together these used 23 vCPU-hours."]}}